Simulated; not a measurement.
{"material": "Na(110) on NiGe(210) (MnP structure)", "family": "metal films on silicides and a germanide", "design": {"metal": "Na(110)", "substrate": "NiGe(210)"}, "interface": "Na(110) on NiGe(210) (MnP structure)", "metal_structure": "bcc", "model": "A clean film on a clean face, at 0 K. It is strained to a common cell with at least six of its atoms to a layer, and never to a smaller one or a multiple of that, even where the two lattices match, so it usually meets the face at many different sites. The work of adhesion is the work to part them, or twice the metal's surface energy if that is less. The contact angle follows from it by the Young–Dupré equation.", "method": "r²SCAN+rVV10 with PAW at 450 eV, in the DFT code. The learned potential PET-MAD searched for the face's reconstruction and the film's placing, and DFT relaxed the lowest that it found, with the ceramic's lower half held and the film's outer layers rigid. There is no dipole correction. Each material's crystal and surface energy, and an insulator's band edges, were calculated once beforehand, and aren't among this design's timed runs.", "check_against_measurements": {"summary": "No measurement of wetting was found for these crystals, so the values are unchecked. On insulating oxides and halides, the same method's changes were 0.73 J/m² off, against 0.84 for predicting none.", "properties": {}}, "caution": "Some of these results are doubtful; see the notes after them.", "work_of_adhesion_J_per_m2": 0.53, "work_to_part_J_per_m2": 1.53, "work_to_part_before_sides_relax_J_per_m2": 1.73, "work_to_part_by_PET_MAD_J_per_m2": 1.3, "given_back_as_sides_relax_J_per_m2": {"film": 0.18, "ceramic": 0.02}, "contact_angle_degrees": 0, "metal_surface_energy_J_per_m2": 0.26, "ceramic_surface_energy_mean_of_both_faces_J_per_m2": 1.72, "first_layer_above_highest_ceramic_atom_angstrom": 1.67, "first_layer_to_nearest_ceramic_atom": {"Na–Ge": {"least_angstrom": 3.04, "mean_angstrom": 3.15, "film_atoms": 8, "film_atoms_near_the_least": 8, "near_means_within_angstrom": 0.35}, "Na–Ni": {"least_angstrom": 2.72, "mean_angstrom": 2.78, "film_atoms": 8, "film_atoms_near_the_least": 8, "near_means_within_angstrom": 0.35}}, "in_the_top_angstrom_of_a_cell_of_the_bare_face": "2 Ge and 2 Ni", "area_angstrom2": 100.3, "film_principal_strains": [0.0624, -0.0579], "angle_as_laid_between_film_shortest_in_plane_bond_and_face_shortest_repeat_degrees": 36.9, "k_mesh": [3, 2, 1], "crystals": ["NiGe is indexed in Pnma, with a = 5.301 Å, b = 3.433 Å, c = 5.782 Å, as DFT relaxed it. It started from the Crystallography Open Database's entry 9008935, which PET-MAD relaxed first."], "structure_relaxed_by_PET_MAD": {"cell_angstrom": [[-8.674, 0.0, 0.0], [0.0, -11.564, 0.0], [0.0, 0.0, 29.868]], "elements": ["Ge", "Ge", "Ge", "Ge", "Ni", "Ni", "Ni", "Ni", "Ni", "Ni", "Ni", "Ni", "Ge", "Ge", "Ge", "Ge", "Ge", "Ge", "Ge", "Ge", "Ni", "Ni", "Ni", "Ni", "Ni", "Ni", "Ni", "Ni", "Ge", "Ge", "Ge", "Ge", "Ge", "Ge", "Ge", "Ge", "Ni", "Ni", "Ni", "Ni", "Ni", "Ni", "Ni", "Ni", "Ge", "Ge", "Ge", "Ge", "Ge", "Ge", "Ge", "Ge", "Ni", "Ni", "Ni", "Ni", "Ni", "Ni", "Ni", "Ni", "Ge", "Ge", "Ge", "Ge", "Na", "Na", "Na", "Na", "Na", "Na", "Na", "Na", "Na", "Na", "Na", "Na", "Na", "Na", "Na", "Na", "Na", "Na", "Na", "Na", "Na", "Na", "Na", "Na", "Na", "Na", "Na", "Na", "Na", "Na", "Na", "Na"], "positions_angstrom": [[-2.735, -3.651, 5.501], [-2.735, -9.433, 5.501], [-7.071, -5.02, 5.5], [-7.071, -10.802, 5.5], [-4.778, -4.73, 5.89], [-4.778, -10.512, 5.89], [-0.441, -3.944, 5.889], [-0.441, -9.725, 5.889], [-6.066, -0.947, 6.836], [-6.066, -6.729, 6.836], [-1.729, -1.944, 6.836], [-1.729, -7.726, 6.836], [-8.047, -2.131, 6.747], [-8.047, -7.913, 6.747], [-3.71, -0.76, 6.747], [-3.71, -6.542, 6.747], [-5.585, -3.284, 7.448], [-5.585, -9.066, 7.448], [-1.247, -5.39, 7.448], [-1.247, -11.172, 7.448], [-7.528, -4.659, 7.849], [-7.528, -10.441, 7.849], [-3.192, -4.014, 7.849], [-3.192, -9.796, 7.849], [-0.14, -1.108, 8.862], [-0.14, -6.89, 8.862], [-4.478, -1.783, 8.862], [-4.478, -7.564, 8.862], [-2.131, -2.394, 9.092], [-2.131, -8.176, 9.092], [-6.468, -0.497, 9.092], [-6.468, -6.279, 9.092], [-8.167, -3.3, 9.567], [-8.175, -9.084, 9.564], [-3.828, -5.376, 9.566], [-3.833, -11.157, 9.568], [-1.48, -4.649, 9.772], [-1.489, -10.429, 9.777], [-5.823, -4.029, 9.773], [-5.824, -9.809, 9.772], [-2.853, -1.179, 10.96], [-2.848, -6.961, 10.956], [-7.194, -1.709, 10.963], [-7.178, -7.505, 10.948], [-4.813, -2.533, 11.23], [-4.801, -8.325, 11.226], [-0.478, -0.355, 11.233], [-0.459, -6.14, 11.228], [-2.261, -3.568, 11.84], [-2.262, -9.36, 11.876], [-6.596, -5.098, 11.867], [-6.604, -10.904, 11.832], [-4.224, -4.834, 11.831], [-4.221, -10.618, 11.838], [-8.562, -3.845, 11.834], [-8.556, -9.614, 11.834], [-5.506, -1.065, 12.87], [-5.504, -6.854, 12.844], [-1.169, -1.831, 12.86], [-1.174, -7.601, 12.852], [-7.561, -2.255, 13.299], [-7.576, -7.978, 13.294], [-3.224, -0.651, 13.308], [-3.232, -6.445, 13.296], [-14.557, -6.449, 15.555], [-10.519, -7.981, 15.547], [-8.917, -10.846, 14.255], [-13.6, -9.513, 14.279], [-10.288, -13.483, 15.647], [-6.061, -12.714, 15.666], [-13.147, -15.148, 14.254], [-9.055, -5.042, 14.304], [-6.048, -4.226, 18.396], [-11.414, -5.283, 17.975], [-8.268, -7.141, 18.47], [-13.42, -8.446, 18.419], [-10.408, -10.248, 18.34], [-7.107, -11.163, 18.519], [-12.566, -12.992, 18.571], [-9.053, -14.248, 18.683], [-14.142, -6.361, 21.392], [-10.889, -7.806, 21.392], [-7.636, -9.252, 21.392], [-13.058, -10.697, 21.392], [-9.805, -12.143, 21.392], [-6.552, -13.588, 21.392], [-11.974, -15.034, 21.392], [-8.72, -4.915, 21.392], [-6.01, -4.193, 24.368], [-11.431, -5.638, 24.368], [-8.178, -7.084, 24.368], [-13.6, -8.529, 24.368], [-10.347, -9.974, 24.368], [-7.094, -11.42, 24.368], [-12.516, -12.866, 24.368], [-9.263, -14.311, 24.368]]}, "structure_relaxed_by_DFT": {"cell_angstrom": [[-8.674, 0.0, 0.0], [0.0, -11.564, 0.0], [0.0, 0.0, 29.868]], "elements": ["Ge", "Ge", "Ge", "Ge", "Ni", "Ni", "Ni", "Ni", "Ni", "Ni", "Ni", "Ni", "Ge", "Ge", "Ge", "Ge", "Ge", "Ge", "Ge", "Ge", "Ni", "Ni", "Ni", "Ni", "Ni", "Ni", "Ni", "Ni", "Ge", "Ge", "Ge", "Ge", "Ge", "Ge", "Ge", "Ge", "Ni", "Ni", "Ni", "Ni", "Ni", "Ni", "Ni", "Ni", "Ge", "Ge", "Ge", "Ge", "Ge", "Ge", "Ge", "Ge", "Ni", "Ni", "Ni", "Ni", "Ni", "Ni", "Ni", "Ni", "Ge", "Ge", "Ge", "Ge", "Na", "Na", "Na", "Na", "Na", "Na", "Na", "Na", "Na", "Na", "Na", "Na", "Na", "Na", "Na", "Na", "Na", "Na", "Na", "Na", "Na", "Na", "Na", "Na", "Na", "Na", "Na", "Na", "Na", "Na", "Na", "Na"], "positions_angstrom": [[-2.735, -3.651, 5.501], [-2.735, -9.433, 5.501], [-7.071, -5.02, 5.5], [-7.071, -10.802, 5.5], [-4.778, -4.73, 5.89], [-4.778, -10.512, 5.89], [-0.441, -3.944, 5.889], [-0.441, -9.725, 5.889], [-6.066, -0.947, 6.836], [-6.066, -6.729, 6.836], [-1.729, -1.944, 6.836], [-1.729, -7.726, 6.836], [-8.047, -2.131, 6.747], [-8.047, -7.913, 6.747], [-3.71, -0.76, 6.747], [-3.71, -6.542, 6.747], [-5.585, -3.284, 7.448], [-5.585, -9.066, 7.448], [-1.247, -5.39, 7.448], [-1.247, -11.172, 7.448], [-7.528, -4.659, 7.849], [-7.528, -10.441, 7.849], [-3.192, -4.014, 7.849], [-3.192, -9.796, 7.849], [-0.14, -1.108, 8.862], [-0.14, -6.89, 8.862], [-4.478, -1.783, 8.862], [-4.478, -7.564, 8.862], [-2.131, -2.394, 9.092], [-2.131, -8.176, 9.092], [-6.468, -0.497, 9.092], [-6.468, -6.279, 9.092], [-8.216, -3.307, 9.559], [-8.216, -9.092, 9.555], [-3.879, -5.362, 9.554], [-3.877, -11.147, 9.554], [-1.512, -4.673, 9.798], [-1.513, -10.454, 9.793], [-5.846, -3.995, 9.796], [-5.852, -9.78, 9.79], [-2.85, -1.164, 10.897], [-2.846, -6.942, 10.896], [-7.183, -1.728, 10.895], [-7.186, -7.511, 10.896], [-4.808, -2.521, 11.264], [-4.796, -8.316, 11.256], [-0.47, -0.364, 11.257], [-0.451, -6.132, 11.267], [-2.305, -3.571, 11.838], [-2.305, -9.362, 11.864], [-6.639, -5.086, 11.861], [-6.646, -10.892, 11.83], [-4.254, -4.864, 11.826], [-4.252, -10.646, 11.826], [-8.59, -3.806, 11.835], [-8.59, -9.588, 11.827], [-5.583, -1.062, 12.871], [-5.575, -6.851, 12.84], [-1.251, -1.823, 12.858], [-1.232, -7.604, 12.843], [-7.646, -2.14, 13.254], [-7.634, -7.913, 13.264], [-3.3, -0.733, 13.262], [-3.298, -6.535, 13.258], [-14.567, -6.587, 15.59], [-10.463, -7.9, 15.58], [-8.926, -10.828, 14.242], [-13.571, -9.519, 14.255], [-10.358, -13.445, 15.639], [-6.082, -12.756, 15.688], [-13.191, -15.19, 14.237], [-9.065, -5.031, 14.276], [-6.052, -4.238, 18.343], [-11.405, -5.298, 18.04], [-8.259, -7.168, 18.452], [-13.391, -8.43, 18.44], [-10.407, -10.246, 18.317], [-7.089, -11.122, 18.494], [-12.571, -12.979, 18.543], [-9.044, -14.218, 18.635], [-14.14, -6.356, 21.378], [-10.887, -7.802, 21.378], [-7.634, -9.247, 21.378], [-13.055, -10.693, 21.378], [-9.802, -12.138, 21.378], [-6.549, -13.584, 21.378], [-11.971, -15.029, 21.378], [-8.718, -4.911, 21.378], [-6.007, -4.188, 24.355], [-11.429, -5.634, 24.355], [-8.176, -7.079, 24.355], [-13.597, -8.525, 24.355], [-10.344, -9.97, 24.355], [-7.092, -11.416, 24.355], [-12.513, -12.861, 24.355], [-9.26, -14.307, 24.355]]}, "work_of_adhesion_is_capped": "The calculated work to part is larger than the metal's own work of cohesion, so the work of adhesion is the latter. The work to part is the interface's, and a margin of under about 0.1 J/m² doesn't settle which would break first.", "notes_on_the_results": {"warnings": ["The first layer's atoms have moved sideways against one another by 1.1 Å in rms, so that layer has turned or rearranged under the rest of the film, and the results are for that structure. In PET-MAD this placing takes 1.30 J/m² to part, against a median of 1.30 for all 16."]}, "run_times": ["search of a film's placings with PET-MAD (96 atoms): 82 s on 16 vCPUs (AMD EPYC).", "r²SCAN+rVV10 relaxation of a slab, 5 runs (32 to 96 atoms): 20 to 138 s each on 16 vCPUs (AMD EPYC)."]}